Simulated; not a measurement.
{"formula": "Ti2Pd2GaBi", "space_group": "I-42d", "property": "lattice thermal conductivity", "of": {"temperature_K": 600}, "method": {"name": "the phonons' Boltzmann equation with three-phonon, four-phonon and isotope scattering, and wave-like tunnelling between branches, on forces from r²SCAN", "program": "The DFT code, phono3py 4.13 and FourPhonon 1.3, with our own scripts for the force constants", "known_error": "In our test of r²SCAN near 300 K on 44 crystals that are bonded in three dimensions, it lay typically 13% above single crystals' measured values and 50% above polycrystals', and one in ten was off by a factor of 2."}, "notes": ["The crystal is taken as perfectly ordered, and any mixing of its elements on one kind of site, as in a solid solution, would usually lower the conductivity, and greatly if their masses differ widely.", "The conductivity is a mean over directions, for the perfect lattice as it is at 0 K, whether or not that survives to this temperature.", "The force constants were fitted to the forces in 118 randomly displaced supercells, with Born charges found by perturbation theory with r²SCAN.", "The strongest bonds set the cubic forces' share, which says little of a loosely held atom.", "The carriers' medians are weighted by the heat that each mode carries, and that of the free path needn't be the product of the other two. These medians follow whichever modes still carry the heat, so more scattering can raise them.", "Branches are counted from the lowest at each wavevector.", "The phonons' mesh has 810 wavevectors, and a listed mode's share of the heat is that of all its equivalent wavevectors together. The modes nearest Γ also stand for the longer waves that the mesh misses, so their shares, and those of the lowest frequencies, depend on the mesh.", "Tunnelling between branches is in the conductivity, and is left out of the shares of the heat and of the medians.", "Wavevectors q are in the reciprocal axes of the conventional cell.", "The vibrations are calculated without spin–orbit coupling, which can shift them with such heavy atoms.", "The remaining notes are on the crystal's structure and ground state.", "Without spin–orbit coupling, the gap in r²SCAN of a compound of Pb, Bi or Po can be far wider than the real one, as it is in PbTe and Bi₂Te₃."], "values": {"conductivity_W_per_m_K": 3.9, "isotopically_pure_conductivity_W_per_m_K": 3.9, "conductivity_in_100_nm_grains_W_per_m_K": 2.2, "frequency_below_which_heat_is_carried_in_100_nm_grains_cm-1": {"50%": 48, "90%": 105}, "percent_of_heat_by_the_lowest_three_branches_in_100_nm_grains": 81, "lattice_thermal_diffusivity_mm2_per_s": 1.8, "isochoric_heat_capacity_MJ_per_m3_K": 2.13, "heat_carriers": {"median_free_path_nm": 55, "median_speed_km_per_s": 2.3, "median_lifetime_ps": 23, "percent_of_heat_capacity_that_carries_half_the_heat": 0.46}, "frequency_below_which_heat_is_carried_cm-1": {"50%": 40, "90%": 75}, "percent_of_heat_by_frequency_cm-1": {"0 to 20": 13, "20 to 40": 40, "40 to 60": 28, "60 to 80": 10, "80 to 100": 2, "100 to 120": 4, "over 120": 3}, "percent_of_heat_by_branch": {"1": 29, "2": 27, "3": 33, "4": 1, "5": 1, "6": 1, "7 to 36": 8}, "modes_that_carry_the_most_heat": [{"branch": 3, "at": "q = (1/9, 0, 0)", "equivalent_wavevectors": 4, "frequency_cm-1": 27, "speed_km_per_s": 4.4, "lifetime_ps": 67, "percent_of_heat": 5.9}, {"branch": 3, "at": "q = (1/9, 0, 1/5)", "equivalent_wavevectors": 8, "frequency_cm-1": 38, "speed_km_per_s": 4.5, "lifetime_ps": 38, "percent_of_heat": 5.7}, {"branch": 3, "at": "q = (0, 0, 1/5)", "equivalent_wavevectors": 2, "frequency_cm-1": 24, "speed_km_per_s": 4.4, "lifetime_ps": 100, "percent_of_heat": 3.8}, {"branch": 3, "at": "q = (1/9, 1/9, 0)", "equivalent_wavevectors": 4, "frequency_cm-1": 40, "speed_km_per_s": 4.5, "lifetime_ps": 50, "percent_of_heat": 3.8}, {"branch": 2, "at": "q = (1/9, 0, 0)", "equivalent_wavevectors": 4, "frequency_cm-1": 15, "speed_km_per_s": 2.5, "lifetime_ps": 110, "percent_of_heat": 3.1}, {"branch": 3, "at": "q = (1/9, 1/9, 1/5)", "equivalent_wavevectors": 8, "frequency_cm-1": 47, "speed_km_per_s": 4.3, "lifetime_ps": 24, "percent_of_heat": 3.0}, {"branch": 1, "at": "q = (1/9, 0, 0)", "equivalent_wavevectors": 4, "frequency_cm-1": 15, "speed_km_per_s": 2.5, "lifetime_ps": 100, "percent_of_heat": 2.9}, {"branch": 1, "at": "q = (1/9, 0, 1/5)", "equivalent_wavevectors": 8, "frequency_cm-1": 16, "speed_km_per_s": 2.0, "lifetime_ps": 90, "percent_of_heat": 2.6}], "heat_capacity_weighted_anharmonic_linewidth_percent_of_frequency": 1.7, "cubic_forces_at_classical_thermal_displacements_percent_of_harmonic": 23, "four_phonon_percent_of_heat_carrying_phonons_scattering": 8, "tunnelling_percent_of_conductivity": 4}, "structure": {"cell": {"a": 6.145, "c": 12.204}, "sites": [["Ti", "8c", 0, 0, 0.2426], ["Pd", "8d", 0.2318, 0.25, 0.125], ["Ga", "4a", 0, 0, 0], ["Bi", "4b", 0, 0, 0.5]], "relaxed_in": "r²SCAN", "starting_structure": "a calculated one from the Open Quantum Materials Database"}, "ground_state": {"method": "r²SCAN", "program": "dft", "energy_above_hull_meV_per_atom": 36, "magnetic_order": "none"}, "notes_on_the_results": {"notes": ["The conductivity is the same in every direction, to within 0.1%.", "The conductivity would be 9% higher without four-phonon scattering, and unchanged in the relaxation-time approximation.", "Our own correction for the longest sound waves, which phono3py's mesh samples poorly, gives 15% of the conductivity.", "The grains' walls are taken to scatter every phonon. The conductivity in grains includes 0.15 W/(m K) of tunnelling, which was calculated again with the walls' scattering added to the modes' widths.", "Tunnelling isn't calculated again for the mean values without four-phonon scattering and with one isotope of each element, but is held at 0.15 W/(m K).", "By the fitted force constants, the lowest optical mode at Γ is 79 cm⁻¹, moving the atoms mostly perpendicular to c, with 68% of its kinetic energy on Bi and 26% on Pd; and the lowest mode of the waves that double the cell, at q = (1/2, 0, 1/2), is 55 cm⁻¹, with 58% of its kinetic energy on Bi and 30% on Pd. A mode can be low because its atoms are heavy, so these shares needn't show which atom is held most loosely.", "A separate calculation of its harmonic spectrum, by frozen waves, found no imaginary mode at its own wavevectors."]}, "run_times": {"this_property": ["Drawing of randomly displaced supercells: 1 s on 4 vCPUs (AMD EPYC).", "r²SCAN single point, 112 runs: from 7 s (36 atoms, 12 k-points) to 81 s (60 atoms, 16 k-points) on 16 vCPUs, summing to 47 min.", "r²SCAN single point, 10 runs (36 atoms, 9 k-points): 41 to 88 s each on 4 vCPUs (Intel Xeon), summing to 11 min.", "r²SCAN DFPT permittivity and Born charges with their ground state (12 atoms, 200 k-points, further k-points of its own for the field's response): 58 s on 16 vCPUs (Intel Xeon).", "phono3py and FourPhonon, phonon Boltzmann transport with three-phonon scattering and randomly sampled four-phonon processes, after a fit of force constants to given forces (12 atoms, 810 three-phonon q-points): 3.6 min on 16 vCPUs (Intel Xeon).", "Together these used 15 vCPU-hours."]}}